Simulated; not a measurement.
{"formula": "MgZrMn4", "space_group": "F-43m", "property": "magnetic ground state among collinear orders", "method": {"name": "r²SCAN", "program": "dft", "known_error": "On metals of V to Ni other than oxides and halides in our tests, it told rightly whether a magnet has a net moment or is an antiferromagnet in 82 of 96, made strong magnets' net moments 14% too large on average, and gave moments to 13 of 22 that have no magnetic order. Its competing phases and elements may have used any of our builds. Put on one zero, their energies agreed within 0.13 meV per atom in nine of ten, but about one magnetic run in fifty ended in another state."}, "notes": ["The moments are spins alone, and a site's is that within a sphere whose radius is about 0.4 of its atom's shortest bond.", "Plain r²SCAN's moments in the antiferromagnetic metals that we tested were about right where the measured ones are large, but 1 to 2 μB too high where those are about 2 μB or less. Plain r²SCAN also gives moments, small or large, to many metals that have no magnetic order.", "r²SCAN's large moments on Mn made several metals' volumes over 5% too large in our tests."], "caution": "Some of these results are doubtful; see the notes after them.", "structure": {"cell": {"a": 7.346}, "sites": [["Mg", "4a", 0, 0, 0], ["Zr", "4c", 0.25, 0.25, 0.25], ["Mn", "16e", 0.6248, 0.6248, 0.6248]], "relaxed_in": "r²SCAN", "starting_structure": "a calculated one from the Alexandria database"}, "values": {"magnetic_order": "antiferromagnetic", "kind_of_order_is_decided_in_this_method": true, "net_moment_μB_per_formula_unit": 0.0, "site_moments_μB": {"Mg": [0.07, -0.07], "Mn": [3.38, -3.38]}, "list_of_orders": [{"order": "the ground state's order (spins opposed in none of the Mn–Mn pairs at 2.60 Å, 2/3 at 2.68 Å and 2/3 at 4.57 Å)", "energy_meV_per_magnetic_atom": -70}, {"order": "spins opposed in 2/3 of the Mn–Mn pairs at 2.60 Å, 2/3 at 2.68 Å and 1/3 at 4.57 Å", "energy_meV_per_magnetic_atom": -35}, {"order": "spins opposed in none of the Mn–Mn pairs at 2.60 Å, half at 2.68 Å and half at 4.57 Å", "energy_meV_per_magnetic_atom": -25}, {"order": "spins opposed in 2/3 of the Mn–Mn pairs at 2.60 Å, 2/3 at 2.68 Å and 2/3 at 4.57 Å", "energy_meV_per_magnetic_atom": -18.8}, {"order": "parallel spins on Mn with Zr opposed", "energy_meV_per_magnetic_atom": 0}]}, "ground_state": {"method": "r²SCAN", "program": "dft", "energy_above_hull_meV_per_atom": 71}, "notes_on_the_results": {"notes": ["By their coarse meshes of k-points, the list's energies can be several meV off.", "Spins are opposed in 1/3 of the Mn–Mn pairs at 2.60 Å. The spins form (100) layers 1.8 Å apart, two up and two down.", "This is the lowest state found from nine collinear starts. The list's distances and energies, per Mn, are from rougher runs with fewer k-points, on the structure relaxed from parallel spins. With the two compared states relaxed and with the full k-points, this state lies 87 meV per Mn below the state whose large Mn spins are parallel. The list leaves out further states, from +11.1 up.", "In its magnetic order, a distortion strains the crystal by up to 0.5% and shifts atoms by up to 0.03 Å, which is averaged out in the structure that is given."]}}